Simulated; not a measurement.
{"formula": "Ba2LuO3Br", "space_group": "P4/nmm", "property": "relaxed structure and formation energy", "method": {"name": "r²SCAN", "program": "dft", "known_error": "On oxides and halides in our tests, it missed measured formation enthalpies by 0.07 eV per atom and volumes by 1% on average. Its competing phases and elements may have used any of our builds. Put on one zero, their energies agreed within 0.13 meV per atom in nine of ten, but about one magnetic run in fifty ended in another state."}, "notes": ["A learned potential took the relaxation's first steps, and DFT finished it. No distortion of lower symmetry was looked for, except any that an order of spins or orbitals brings, so the crystal may be unstable against one.", "The hull is built from a list of measured and predicted phases of these elements, in the same method. Most of those were relaxed by a learned potential and then loosely by DFT, which in a few left the potential's cell as it was.", "A label such as Ba1 counts that element's sites, in the structure's order.", "Our list of phases has no other structure of this formula, so none was compared.", "The gap in r²SCAN is typically 20 to 30% too narrow, by our tests."], "values": {"formation_energy_eV_per_atom": -3.186, "energy_above_hull_meV_per_atom": 0, "cohesive_energy_eV_per_atom": 5.79, "band_gap_eV": 3.65, "gap_is_direct": true, "least_direct_gap_eV": 3.65, "density_g_per_cm3": 6.61, "volume_Å3_per_atom": 20.72, "magnetic_order": "none", "dimensions_of_bonding": 3, "is_polar": false, "nearest_neighbours_Å": {"Lu–O": 2.08, "Ba–O": 2.53, "Lu–Br": 3.26}, "neighbours": {"Ba1": "9 O (1 at 2.53, 4 at 3.03 and 4 at 3.09 Å)", "Ba2": "4 O at 2.75 Å, 5 Br (4 at 3.33 and 1 at 3.65 Å) and 4 Lu at 3.67 Å", "Lu": "5 O (1 at 2.08 and 4 at 2.20 Å) and 1 Br at 3.26 Å [LuO₅Br octahedron, uneven bonds, angles 82 to 98°]", "O1": "1 Lu at 2.08 Å and 5 Ba (1 at 2.53 and 4 at 3.09 Å)", "O2": "2 Lu at 2.20 Å (163° apart) and 4 Ba (2 at 2.75 and 2 at 3.03 Å)", "Br": "1 Lu at 3.26 Å and 5 Ba (4 at 3.33 and 1 at 3.65 Å)"}, "shortest_distances_of_other_pairs_Å": {"Ba–Lu": 3.56, "Ba–Ba": 3.79}, "lowest_mixture_of_other_formulas": [{"formula": "Ba3Lu4O9", "space_group": "R3", "share_of_atoms": 0.571, "formation_energy_eV_per_atom": -3.486, "structure_is_from": "the Materials Project"}, {"formula": "Ba2OBr2", "space_group": "Ibam", "share_of_atoms": 0.357, "formation_energy_eV_per_atom": -2.729, "structure_is_from": "the Materials Project"}, {"formula": "BaO", "space_group": "Fm-3m", "share_of_atoms": 0.071, "formation_energy_eV_per_atom": -2.759, "structure_is_from": "the Materials Project"}], "energy_above_that_mixture_meV_per_atom": -22}, "structure": {"origin_choice": 2, "cell": {"a": 4.352, "c": 15.318}, "sites": [["Ba", "2c", 0.25, 0.25, 0.0922], ["Ba", "2c", 0.25, 0.25, 0.3394], ["Lu", "2c", 0.25, 0.25, 0.7909], ["O", "2c", 0.25, 0.25, 0.9267], ["O", "4f", 0.75, 0.25, 0.2301], ["Br", "2c", 0.25, 0.25, 0.578]], "relaxed_in": "r²SCAN", "before_relaxation": {"source": "a guess, made by putting other elements into another crystal's structure, and relaxing or resizing it with learned potentials", "space_group": "P4/nmm", "origin_choice": 2, "cell": {"a": 4.346, "c": 15.291}, "sites": [["Ba", "2c", 0.25, 0.25, 0.0916], ["Ba", "2c", 0.25, 0.25, 0.3402], ["Lu", "2c", 0.25, 0.25, 0.7905], ["O", "2c", 0.25, 0.25, 0.926], ["O", "4f", 0.75, 0.25, 0.2302], ["Br", "2c", 0.25, 0.25, 0.578]]}}, "notes_on_the_results": {"notes": ["Through its 9 O, Ba1 shares faces with 5 Ba and 4 Lu, edges with 4 Ba, and corners with 8 Ba and 1 Lu. Through its 4 O and 5 Br, Ba2 shares faces with 5 Ba and 4 Lu, edges with 4 Ba, and corners with 8 Ba and 1 Lu. Through its 5 O and 1 Br, Lu shares faces with 8 Ba, and corners with 2 Ba and 4 Lu (Lu–O–Lu 163°).", "The formation energy is relative to bcc Ba, hcp Lu (ferromagnetic in r²SCAN, unlike the real metal; the moments lower that metal by about 25 meV per Lu atom), O₂ molecules and solid Br₂.", "The relaxed crystal is itself among the listed phases, one built by analogy with a form of Ba₂InO₃Br.", "No moments survive from a start with parallel spins.", "The band gap is direct, at Γ."]}, "run_times": {"relaxation_and_ground_state": ["The learned potential PET-MAD, first guess at the structure, which DFT may not use (14 atoms): 22 s on 4 vCPUs (AMD EPYC).", "r²SCAN single point, 2 runs (14 atoms): 14 s (32 k-points, spin-polarised) and 17 s (144 k-points) on 4 vCPUs (Intel Xeon).", "r²SCAN relaxation (14 atoms, 32 k-points, 6 steps): 19 s on 4 vCPUs (Intel Xeon).", "r²SCAN single point with band energies, 2 runs (14 atoms, 32 k-points): 10 s (bands at 4 k-points) and 23 s (bands at 42 k-points) on 4 vCPUs (Intel Xeon).", "Together these used 7.0 vCPU-minutes."]}}